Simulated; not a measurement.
{"formula": "La3Pd2Cu3", "space_group": "Cmcm", "property": "optical response and colour of a metal", "method": {"name": "r²SCAN", "program": "dft", "known_error": "In our tests on 21 metals, its reflectance near 633 nm missed the measured one by 4 percentage points in the median, but by 19 to 28 in copper, TiN and AuAl₂, and in an earlier test by 38 in VN."}, "notes": ["The spectrum is that of independent particles, without local fields or spin–orbit coupling. The free electrons' damping isn't calculated, but taken as 0.1 eV. The transitions between bands are smeared by 0.1 eV, and their lifetimes, which would smooth peaks and dips, are left out.", "A reflectance is a flat surface's at normal incidence, and the colour is that of its mirror reflection in daylight. They and ε are means over polarisations. The film is free-standing and has that mean ε, and the sunlight is AM1.5G. The sphere is far smaller than the wavelength, and a value for a range is a mean over photon energy. The dip is the lowest clear local minimum from 390 to 750 nm, and its place is only rough.", "r²SCAN puts the filled d bands of Cu too high, so any transitions from them begin too low, in a true metal by some tenths of an eV. r²SCAN misplaces the f levels of La, so the transitions from or to them are unreliable.", "The lowest plasmon is taken as the first energy at which ε₁ rises through zero with an ε₂ under 2, or under 5 if that zero is sharp. The strongest peak of energy loss can lie far higher. Over 8 eV ε₁ often grazes zero, so the plasmon can be many eV wide, and another zero could have counted. Its energy hasn't been tested against measurement."], "values": {"unscreened_plasma_energy_of_free_electrons_eV": 2.81, "least_unscreened_plasma_energy_over_polarisations_eV": 2.32, "polarisation_of_plasmon_and_onset": "along a", "lowest_plasmon_eV": 10.54, "interband_onset_eV": null, "reflectance_percent": {"450 nm": 44, "550 nm": 45, "633 nm": 54, "650 nm": 57}, "permittivity_at_633_nm": {"ε1": -4.7, "ε2": 11}, "dip_in_reflectance": {"wavelength_nm": 510, "reflectance_percent": 41}, "interband_ε2": {"0.5 eV": 79, "0.75 eV": 44, "1 eV": 40, "1.25 eV": 31, "1.5 eV": 21, "2 eV": 11, "3 eV": 12, "5 eV": 6.2}, "plasmonic_quality_−ε1/ε2_at_633_nm": 0.43, "colour_CIELAB": {"L*": 74, "a*": 7, "b*": 3, "C*": 7}, "sunlight_absorbed_by_an_opaque_piece_percent": 42, "daylight_through_a_10_nm_film_percent": 39, "width_of_hyperbolic_range_eV": 0.0, "absorption_of_a_small_sphere_in_water_um2_per_um3": {"400 to 700 nm": 21, "700 to 1350 nm": 5.6}, "mean_interband_ε2_from_800_to_2500_nm": 40}, "structure": {"cell": {"a": 4.214, "b": 10.772, "c": 15.954}, "sites": [["La", "4c", 0, 0.1098, 0.25], ["La", "8f", 0, 0.3777, 0.0898], ["Pd", "8f", 0, 0.3205, 0.6164], ["Cu", "4c", 0, 0.8229, 0.25], ["Cu", "8f", 0, 0.0856, 0.0491]], "relaxed_in": "r²SCAN", "starting_structure": "a calculated one from the Alexandria database"}, "ground_state": {"method": "r²SCAN", "program": "dft", "energy_above_hull_meV_per_atom": 29, "magnetic_order": "none"}, "notes_on_the_results": {"notes": ["The free electrons' plasma energy is 2.81 eV (3.1 along a, 2.3 along b and 2.9 along c). The plasmon is given for light polarised along a, where the crystal conducts best. That polarisation's ε₁ first rises through zero at 2.56 eV, but with an ε₂ of 11 that is too damped to count as a plasmon. The lowest zero that is sharp, or has little loss, is the plasmon at 10.54 eV.", "For light polarised along a, the ε₂ of the transitions between bands is already over 1 at 0.3 eV, the lowest energy that is looked at, so no onset is given. A clear window, in which it stays under 1 just above the plasmon, is looked for only where the plasmon lies under 5 eV.", "At 633 nm, by axis, ε is −8.4 + 12i along a, −2.9 + 11i along b and −2.9 + 9.6i along c. Depending on the polarisation, it reflects 63% along a, 51% along b and 49% along c, a contrast of 14 points.", "The absorption of a small sphere of it in water has no strong, clear peak between 0.5 and 5 eV, but rises to 84 μm² per μm³ by 5 eV. The sphere's plasmon needs ε₁ near −3.5 and a small ε₂.", "From 2.71 eV to 3.48 eV, ε₁ is negative for one polarisation and positive for another, and that is the widest of several such stretches. But to count as hyperbolic it has to be larger in size than ε₂ in both, and no such range is 0.05 eV wide. Within that stretch it comes nearest at 2.93 eV, where ε is −0.97 + 12i along a, 0.95 + 12i along b and 0.95 + 12i along c."]}, "run_times": {"this_property": ["r²SCAN single point with independent-particle optics (16 atoms, 160 k-points, 40-point k-mesh for the optics, 324 bands, k·p interpolation between the k-points): 6.6 min on 4 vCPUs (Intel Xeon)."]}}